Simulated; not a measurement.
{"formula": "LuAg2", "space_group": "I4/mmm", "property": "relaxed structure and ground state", "method": {"name": "PBEsol", "program": "VASP 6.6.1", "in_general": "The crystal is relaxed with density functional theory in VASP, a plane-wave PAW code, using PBEsol, a GGA functional, with spin. DFT starts from a learned potential's guess (PET-MAD or PET-OMat) where that lies near the starting structure, and from the starting structure too where the guess goes far. A few collinear magnetic orders are tried wherever a moment survives, and the relaxation keeps the starting symmetry unless such an order lowers it. All this is at 0 K, for perfectly ordered crystals, without zero-point energy, spin–orbit coupling, a Hubbard U or long-range dispersion forces. VASP gives the energies, forces and stresses, and our own optimiser moves the atoms and the cell, with the stress corrected for the finite cutoff."}, "structure": {"cell": {"a": 3.603, "c": 9.03}, "sites": [["Lu", "2a", 0, 0, 0], ["Ag", "4e", 0, 0, 0.3304]], "relaxed_in": "PBEsol", "starting_structure": "a calculated one from the Materials Project", "before_relaxation": {"space_group": "I4/mmm", "cell": {"a": 3.638, "c": 9.055}, "sites": [["Lu", "2a", 0, 0, 0], ["Ag", "4e", 0, 0, 0.3316]]}}, "values": {"volume_Å3_per_atom": 19.54, "density_g_per_cm3": 11.07, "formation_energy_eV_per_atom": -0.341, "band_gap_eV": 0.0, "magnetic_order": "none"}, "notes_on_the_results": {"notes": ["Relaxed LuAg₂: space group I4/mmm, 3 atoms in the primitive cell, 19.54 Å³ per atom, 11.07 g/cm³", "Neighbours: Lu has 10 Ag (8 at 2.97 and 2 at 2.98 Å) and 4 Lu at 3.60 Å. Ag has 5 Ag (4 at 2.93 and 1 at 3.06 Å) and 5 Lu (4 at 2.97 and 1 at 2.98 Å).", "Formation energy: −0.341 eV per atom, from hcp Lu (space group P6_3/mmc) and fcc Ag (space group Fm-3m).", "Magnetism: no moments. No lower state came from starting with parallel spins.", "Band gap (PBEsol): none, so it is a metal. The density of states at the Fermi level, averaged over about 0.1 eV, is 0.35 per eV per atom."]}, "run_times": {"this_calculation": ["VASP, PBEsol single point, 3 runs (3 atoms, light settings): from 13 s (400 k-points) to 29 s (400 k-points, spin-polarised) on 16 vCPUs, summing to 63 s.", "The learned potential PET-OMat, finite-difference Hessian to precondition DFT's relaxation, 2 runs (3 atoms): 10 to 11 s each on 4 vCPUs.", "VASP, PBEsol relaxation, 2 runs (3 atoms, 3 steps): 57 s (400 k-points) and 1.9 min (1,944 k-points) on 16 vCPUs.", "VASP, PBEsol single point with band energies (3 atoms, 864 k-points, bands at 184 k-points): 46 s on 16 vCPUs (AMD EPYC).", "Together these used 77 vCPU-minutes."]}}